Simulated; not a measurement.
{"material": "amorphous SiO₂/largely crystalline HfO₂ with an oxide layer of 75% Ra and 25% Dy", "family": "dipole layers between amorphous silica and largely crystalline hafnia", "design": {"dopant": "Ra", "codopant": "Dy", "share": 25}, "added_cations_1e14_per_cm2": {"Dy": 1.81, "Ra": 5.44}, "method": "Learned potentials made this structure. NEP89 quenched the two films, and PET-MAD relaxed them, and then, with every mass set to 25 u, melted the middle of the stack at 5000 K, held it at 3200 K for 4.5 ps, cooled it to 1400 K in 9 ps and then to 100 K, and relaxed it. r²SCAN in our DFT code at 500 eV (PAW, Γ point, dipole correction) then relaxed it for up to 12 steps, towards 0.12 eV/Å. Atoms tagged 0 stayed where the potentials put them, and those tagged 2 moved as one body. The undoped stacks' and crystalline oxides' values were calculated beforehand in our DFT code, with the same PAW files. A threshold shift is the vacuum step of a blank, which is the same stack with a layer of HfO₂, less this stack's. The learned potential is poor for open 4f shells, so it melted Y in place of Dy, and only the DFT relaxation tells the two apart. There Dy is trivalent, with its 4f electrons held in the core, so their levels are left out of the gap.", "check_against_measurements": "This method missed its check: for six elements, differences between mean shifts were 0.32 V off, where 0.25 was allowed and predicting no change gives 0.44. That supports a large change's direction, and not its size. The other quantities are unchecked. Measured with Dy alone, in other stacks: about −0.25 V from a 1 nm cap, of which an unknown share reached the interface (Van Elshocht et al., Journal of Vacuum Science and Technology B 27, 209, 2009). No measured shift was compared for Ra.", "limits": "There is no silicon channel, gate metal or fixed charge, and the layer was put at the interface by hand. The potentials have no explicit long-range electrostatics. PET-MAD's energies favour large dipoles more than r²SCAN's do, so it probably exaggerates differences between layers. The slab's free faces can set its gap. The melt's height is fixed by an assumed volume for each oxide, which the added thickness mostly repeats.", "note": "This is one small glass. Its step scatters from glass to glass by 0.6 to 1.2 V, depending on the layer, so only the mean of many is a prediction. A state's shares are as our DFT code divides it among the atoms, and another division would give other shares.", "caution": "Some of these results are doubtful; see the notes after them.", "zero_of_the_shifts": "The blank only adds HfO₂ to HfO₂, which should shift nothing, yet its vacuum step lies 0.26 ± 0.05 V from that of the stack with no layer, for an unknown cause. So the zero of these shifts is unsure by about that much, and those from the blank were mostly more negative than the measured ones.", "threshold_shift_of_all_cells_V": {"mean": -1.025, "standard_error": 0.08, "cells": 124, "mean_from_the_stack_with_no_layer": -0.768}, "r2SCAN": {"vacuum_step_hafnia_less_silica_eV": -0.888, "slab_gap_eV": 3.686, "highest_filled_state_shares": {"O": 0.96, "Si": 0.0, "Hf": 0.04, "Ra": 0.0, "Dy": 0.0}, "lowest_empty_state_shares": {"O": 0.61, "Si": 0.03, "Hf": 0.25, "Ra": 0.1, "Dy": 0.02}, "threshold_shift_V": -0.203, "largest_force_left_eV_per_angstrom": 0.098, "dopants": {"Dy": {"effective_coordination_number": 4.91, "oxygen_bond_angstrom": 2.255, "share_of_its_oxygens_on_Si": 0.33, "share_of_its_oxygens_on_Hf": 0.56}, "Ra": {"effective_coordination_number": 6.03, "oxygen_bond_angstrom": 2.821, "share_of_its_oxygens_on_Si": 0.26, "share_of_its_oxygens_on_Hf": 0.77}}, "Si_O_Si_bridges": 45, "oxygens_on_one_Si": 7, "O_O_bonds": 0}, "structure_from_the_learned_potentials": {"cell_angstrom": [10.5, 10.5, 30.0], "elements": "O O O Si O O Si Si O O O O O O Si O O Si Si O O O Si O O Si Si Si Si O O O Si Si O O O O O O O O O Si O Si O O O O O O Si Si Si O Si O Si O Si O O Si O Si Si O O O O O O O Hf Hf O O O Hf O O O Hf O Hf Hf O O O O Hf O Hf O O Hf O Hf O Hf O O Hf O Hf O O O O O O Hf O O O O Hf Hf Hf O O O O O Hf O Hf O O O Hf Hf Hf O O Hf O Hf O O O O O Ra O Ra O O O Ra O Dy O O O Ra Ra Dy Ra O", "tags": "01010100010011000111100111110000001010000111001100110011100000001111001121211112211112222111111121111222212212222111221122211112121121122122112111111111111111111", "positions_angstrom": [[1.491, 1.993, 8.917], [9.027, 6.101, 11.702], [9.067, 2.102, 5.411], [4.032, 8.837, 12.128], [9.126, 8.83, 7.568], [0.576, 4.572, 12.372], [10.117, 4.784, 8.292], [3.852, 3.66, 6.58], [1.049, 8.034, 7.635], [5.905, 8.252, 9.641], [8.272, 7.332, 5.568], [5.706, 0.946, 8.138], [7.432, 2.122, 9.92], [0.31, 10.157, 9.013], [5.2, 6.271, 7.194], [8.322, 10.027, 5.373], [3.523, 3.583, 8.14], [0.759, 0.91, 9.892], [2.103, 3.972, 12.063], [3.044, 4.982, 12.875], [8.074, 8.349, 11.549], [2.605, 4.09, 5.667], [10.39, 8.672, 8.571], [2.164, 2.41, 12.511], [1.318, 8.018, 15.615], [8.521, 2.047, 11.139], [6.768, 8.954, 10.822], [9.749, 4.706, 11.415], [1.323, 4.971, 6.042], [8.034, 4.657, 5.765], [4.728, 7.453, 6.188], [4.507, 6.543, 8.642], [7.152, 0.854, 8.889], [3.943, 8.838, 6.484], [3.55, 8.236, 10.667], [4.949, 4.838, 6.49], [10.178, 4.66, 9.872], [9.481, 3.463, 7.588], [6.614, 1.457, 5.692], [8.233, 0.871, 7.67], [0.058, 4.29, 5.302], [7.342, 10.203, 9.991], [1.762, 0.479, 11.072], [4.328, 8.035, 9.25], [1.112, 4.947, 7.67], [1.286, 8.006, 6.023], [9.957, 1.614, 10.561], [3.572, 7.851, 13.322], [4.82, 10.1, 6.058], [6.773, 6.34, 7.455], [8.623, 3.59, 11.712], [10.112, 7.837, 9.951], [9.26, 3.594, 5.971], [5.319, 1.043, 6.547], [2.791, 2.872, 9.375], [3.492, 10.317, 12.511], [3.186, 1.296, 11.713], [9.29, 6.03, 7.653], [9.034, 8.709, 5.944], [0.013, 8.662, 5.294], [8.076, 6.075, 6.572], [2.578, 8.879, 5.634], [1.52, 6.485, 5.545], [8.101, 0.973, 6.047], [5.682, 8.994, 12.059], [5.087, 1.878, 13.999], [9.56, 7.645, 11.486], [0.135, 7.923, 12.659], [3.565, 8.89, 8.063], [4.25, 2.17, 6.151], [3.721, 1.854, 10.237], [8.22, 1.172, 12.457], [6.815, 5.408, 23.999], [1.943, 4.202, 20.73], [4.103, 5.645, 24.099], [3.269, 3.424, 19.549], [5.58, 5.509, 15.408], [2.478, 5.554, 15.845], [0.78, 7.183, 20.829], [4.22, 1.743, 24.138], [8.127, 0.294, 24.141], [6.204, 3.07, 14.152], [3.045, 9.274, 18.982], [4.179, 5.063, 16.782], [8.35, 2.446, 15.652], [6.885, 7.336, 23.313], [1.321, 3.601, 22.53], [5.182, 7.358, 24.532], [10.401, 3.526, 24.118], [4.099, 6.911, 17.542], [9.63, 3.604, 19.822], [9.467, 1.63, 20.085], [8.695, 10.091, 19.577], [6.414, 3.42, 18.936], [8.207, 1.376, 21.756], [8.864, 7.062, 19.613], [9.478, 9.116, 23.934], [3.391, 10.016, 21.832], [4.072, 0.146, 19.986], [4.859, 2.273, 19.949], [6.959, 10.449, 18.654], [7.944, 8.094, 24.706], [8.23, 6.218, 22.168], [9.093, 5.145, 23.693], [5.61, 1.992, 22.706], [3.787, 1.712, 16.946], [2.634, 2.152, 23.057], [4.813, 5.432, 22.284], [5.015, 0.414, 17.898], [2.249, 5.058, 23.536], [2.898, 0.034, 24.298], [8.402, 9.049, 22.224], [6.305, 3.914, 22.551], [3.8, 1.888, 14.99], [2.591, 1.431, 19.375], [6.834, 4.222, 20.699], [10.176, 6.805, 24.179], [4.093, 8.972, 23.768], [1.318, 10.457, 18.51], [7.169, 4.183, 15.805], [4.55, 3.693, 24.613], [5.411, 0.053, 24.259], [7.938, 3.332, 23.597], [7.677, 1.856, 18.825], [10.486, 5.148, 22.14], [10.109, 5.536, 20.054], [10.447, 1.375, 18.343], [9.304, 1.837, 23.476], [2.205, 0.449, 16.734], [0.125, 0.388, 24.086], [8.884, 10.009, 15.006], [7.871, 1.016, 14.406], [6.747, 0.152, 22.633], [9.83, 8.676, 20.438], [2.823, 3.412, 17.561], [2.796, 7.386, 23.994], [1.607, 0.256, 22.565], [2.402, 4.047, 10.461], [1.213, 6.863, 22.787], [5.718, 8.807, 22.365], [0.24, 1.922, 21.928], [7.402, 4.709, 17.761], [0.755, 8.832, 22.902], [6.857, 8.773, 17.606], [6.045, 6.955, 19.787], [0.311, 8.721, 18.45], [0.072, 3.552, 16.804], [4.639, 4.768, 18.938], [8.641, 5.289, 15.272], [5.391, 3.147, 16.983], [8.983, 7.643, 16.471], [0.612, 5.688, 18.347], [1.82, 6.602, 13.985], [6.038, 10.248, 20.384], [5.924, 0.526, 14.474], [0.626, 10.34, 20.63], [5.657, 5.095, 12.459], [4.912, 8.732, 15.791], [1.92, 7.302, 17.639], [0.908, 10.251, 14.104], [4.617, 1.976, 12.467]]}, "structure_after_r2SCAN": {"cell_angstrom": [10.5, 10.5, 30.0], "elements": "O O O Si O O Si Si O O O O O O Si O O Si Si O O O Si O O Si Si Si Si O O O Si Si O O O O O O O O O Si O Si O O O O O O Si Si Si O Si O Si O Si O O Si O Si Si O O O O O O O Hf Hf O O O Hf O O O Hf O Hf Hf O O O O Hf O Hf O O Hf O Hf O Hf O O Hf O Hf O O O O O O Hf O O O O Hf Hf Hf O O O O O Hf O Hf O O O Hf Hf Hf O O Hf O Hf O O O O O Ra O Ra O O O Ra O Dy O O O Ra Ra Dy Ra O", "tags": "01010100010011000111100111110000001010000111001100110011100000001111001121211112211112222111111121111222212212222111221122211112121121122122112111111111111111111", "positions_angstrom": [[1.491, 1.993, 8.917], [9.005, 6.112, 11.665], [9.067, 2.102, 5.411], [4.047, 8.891, 12.071], [9.126, 8.83, 7.568], [0.545, 4.546, 12.318], [10.117, 4.784, 8.292], [3.852, 3.66, 6.58], [1.049, 8.034, 7.635], [5.92, 8.276, 9.597], [8.272, 7.332, 5.568], [5.706, 0.946, 8.138], [7.385, 2.123, 9.9], [0.296, 10.16, 8.996], [5.2, 6.271, 7.194], [8.322, 10.027, 5.373], [3.523, 3.583, 8.14], [0.722, 0.928, 9.868], [2.093, 3.998, 12.016], [2.999, 5.05, 12.791], [8.055, 8.354, 11.534], [2.605, 4.09, 5.667], [10.39, 8.672, 8.571], [2.152, 2.433, 12.442], [1.514, 8.288, 15.362], [8.487, 2.072, 11.109], [6.785, 8.987, 10.78], [9.712, 4.711, 11.399], [1.323, 4.971, 6.042], [8.034, 4.657, 5.765], [4.728, 7.453, 6.188], [4.507, 6.543, 8.642], [7.152, 0.854, 8.889], [3.943, 8.838, 6.484], [3.552, 8.277, 10.624], [4.949, 4.838, 6.49], [10.162, 4.671, 9.86], [9.481, 3.463, 7.588], [6.614, 1.457, 5.692], [8.233, 0.871, 7.67], [0.058, 4.29, 5.302], [7.427, 10.176, 9.927], [1.691, 0.486, 11.065], [4.342, 8.045, 9.234], [1.112, 4.947, 7.67], [1.286, 8.006, 6.023], [9.908, 1.649, 10.48], [3.718, 7.803, 13.202], [4.82, 10.1, 6.058], [6.773, 6.34, 7.455], [8.582, 3.606, 11.668], [10.081, 7.819, 9.912], [9.26, 3.594, 5.971], [5.319, 1.043, 6.547], [2.789, 2.858, 9.363], [3.402, 10.304, 12.496], [3.154, 1.286, 11.661], [9.29, 6.03, 7.653], [9.034, 8.709, 5.944], [0.013, 8.662, 5.294], [8.076, 6.075, 6.572], [2.578, 8.879, 5.634], [1.52, 6.485, 5.545], [8.101, 0.973, 6.047], [5.676, 9.148, 11.964], [5.022, 2.038, 13.836], [9.534, 7.642, 11.449], [0.141, 7.959, 12.563], [3.565, 8.89, 8.063], [4.25, 2.17, 6.151], [3.676, 1.76, 10.146], [8.212, 1.184, 12.414], [6.499, 5.67, 23.644], [1.625, 4.473, 20.377], [3.787, 5.907, 23.744], [2.993, 3.618, 19.286], [5.287, 5.651, 15.134], [2.172, 5.644, 15.633], [0.518, 7.437, 20.467], [3.904, 2.005, 23.783], [7.811, 0.556, 23.786], [6.112, 3.241, 13.916], [2.769, 9.492, 18.63], [3.908, 5.255, 16.532], [8.185, 2.718, 15.531], [6.569, 7.598, 22.957], [1.005, 3.863, 22.175], [4.866, 7.62, 24.177], [10.085, 3.788, 23.763], [3.847, 7.073, 17.306], [9.284, 3.917, 19.474], [9.145, 1.951, 19.711], [8.451, 10.384, 19.234], [6.131, 3.671, 18.643], [7.895, 1.644, 21.409], [8.585, 7.36, 19.263], [9.162, 9.378, 23.579], [3.082, 10.23, 21.503], [3.809, 0.336, 19.663], [4.606, 2.481, 19.647], [6.698, 10.679, 18.339], [7.628, 8.356, 24.35], [7.914, 6.48, 21.813], [8.777, 5.407, 23.338], [5.294, 2.254, 22.35], [3.578, 1.942, 16.653], [2.318, 2.414, 22.702], [4.497, 5.694, 21.929], [4.746, 0.623, 17.621], [1.933, 5.32, 23.181], [2.582, 0.296, 23.943], [8.086, 9.311, 21.868], [5.989, 4.176, 22.196], [3.677, 2.16, 14.724], [2.325, 1.63, 19.166], [6.565, 4.484, 20.387], [9.86, 7.067, 23.823], [3.777, 9.234, 23.413], [1.052, 10.753, 18.19], [6.952, 4.406, 15.582], [4.234, 3.955, 24.258], [5.095, 0.315, 23.904], [7.622, 3.594, 23.242], [7.388, 2.113, 18.495], [10.168, 5.412, 21.788], [9.8, 5.827, 19.7], [10.229, 1.703, 18.055], [8.988, 2.099, 23.12], [1.954, 0.749, 16.426], [-0.191, 0.65, 23.731], [8.806, 10.284, 15.012], [7.756, 1.217, 14.365], [6.431, 0.414, 22.278], [9.572, 8.961, 20.072], [2.58, 3.579, 17.311], [2.48, 7.648, 23.639], [1.291, 0.518, 22.21], [2.407, 4.048, 10.416], [0.897, 7.125, 22.432], [5.402, 9.069, 22.01], [-0.078, 2.196, 21.565], [7.076, 5.044, 17.508], [0.439, 9.094, 22.546], [6.585, 8.995, 17.36], [5.793, 7.144, 19.432], [0.05, 9.016, 18.124], [-0.06, 3.879, 16.469], [4.35, 4.943, 18.673], [8.315, 5.558, 14.921], [5.163, 3.357, 16.725], [8.719, 7.817, 16.349], [0.258, 6.023, 17.984], [1.81, 6.772, 13.803], [5.781, 10.488, 20.064], [5.817, 0.723, 14.467], [0.385, 10.577, 20.306], [5.583, 5.459, 12.466], [4.535, 9.002, 15.661], [1.706, 7.576, 17.419], [0.764, 10.426, 13.913], [4.609, 1.918, 12.299]]}, "notes_on_the_results": {"known_limit": "Where our DFT code holds a lanthanide's 4f shell in the core, it uses pslibrary's PAW files with an added f projector. That projector was set by agreement with VASP, so a repeat in VASP isn't wholly independent. "}, "run_times": ["melt and quench of 2 cells with the learned potential PET-MAD, 64 runs (161 atoms): 2,037 to 5,938 s each on 4 vCPUs (AMD EPYC, Intel Xeon).", "r²SCAN relaxation in our DFT code, 127 runs (161 atoms): 320 to 2,757 s each on 16 vCPUs (AMD EPYC, Intel Xeon).", "HSE06 single point in our DFT code, 4 runs (161 atoms): 553 to 1,303 s each on 16 vCPUs (AMD EPYC, Intel Xeon)."]}